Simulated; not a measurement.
{"formula": "SrZnBi2", "space_group": "Pnma", "property": "electric field gradients and quadrupole couplings", "method": {"name": "r²SCAN+rVV10", "program": "dft", "known_error": "In our tests on 74 crystals, 83 quadrupole couplings of various elements lay typically 10% from the measured ones, and within 25% four times in five, though small ones can be far off."}, "notes": ["The gradients are for atoms at rest. Vzz is the tensor's principal value of largest size. A coupling is the size of eQVzz/h, for the isotope's tabulated quadrupole moment Q (Stone, IAEA, INDC(NDS)-0833, 2021, and for Bi arXiv:2503.19488). A site's number counts its element's sites in the structure's order. The gradients are calculated with harder PAW data than usual, which can change the gradients at elements other than Bi by about a tenth.", "Spin–orbit coupling is left out, which can move the gradients at and beside Bi. In our tests it moved some heavy elements' by next to nothing, and Bi's in Bi₂Se₃ by over half."], "caution": "Some of these results are doubtful; see the notes after them.", "structure": {"cell": {"a": 22.595, "b": 4.551, "c": 4.569}, "sites": [["Sr", "4c", 0.1199, 0.25, 0.2364], ["Zn", "4c", 0.2497, 0.25, 0.7348], ["Bi", "4c", 0.0011, 0.25, 0.7269], ["Bi", "4c", 0.326, 0.25, 0.2359]], "relaxed_in": "r²SCAN+rVV10", "starting_structure": "a guess, made by putting other elements into another crystal's structure, and relaxing or resizing it with learned potentials"}, "values": {"sites": {"Sr": {"Vzz_1e21_V_per_m2": 0.77, "asymmetry": 0.5, "isotope": "87Sr", "quadrupole_coupling_size_MHz": 5.69, "highest_NQR_line_MHz": 0.929}, "Zn": {"Vzz_1e21_V_per_m2": -1.45, "asymmetry": 0.26, "isotope": "67Zn", "quadrupole_coupling_size_MHz": 4.28, "highest_NQR_line_MHz": 1.27}, "Bi1": {"Vzz_1e21_V_per_m2": -99.0, "asymmetry": 0.1, "Vzz_axis": "along a", "isotope": "209Bi", "quadrupole_coupling_size_MHz": 1010, "highest_NQR_line_MHz": 168}, "Bi2": {"Vzz_1e21_V_per_m2": 6.08, "asymmetry": 0.06, "Vzz_axis": "along a", "isotope": "209Bi", "quadrupole_coupling_size_MHz": 62.0, "highest_NQR_line_MHz": 10.3}}}, "ground_state": {"method": "r²SCAN+rVV10", "program": "dft", "energy_above_hull_meV_per_atom": 19, "magnetic_order": "none"}, "notes_on_the_results": {"notes": ["By Löwdin's projections, Bi1's p orbital along the axis of Vzz holds 1.44 electrons, and the two across it 0.96 each on average; Bi2's p orbital along the axis of Vzz holds 1.39 electrons, and the two across it 1.39 each on average. These counts move charge from anions to cations, so they compare only between sites with like neighbours, and to about 0.03 electron. In our tests such counts followed large changes of a gradient, but not always those of about 10%.", "At Sr and Zn, a coarser mesh of k-points may change the gradient by up to a quarter, or by 0.04 × 10²¹ V/m² where it is small.", "The remaining notes are on the crystal's structure and ground state.", "Spin–orbit coupling takes the ground state's density of states at the Fermi level from 0.10 to 0.13 per eV per atom."]}, "run_times": {"this_property": ["r²SCAN+rVV10 single point with electric field gradients, 2 runs (16 atoms, 800 eV cutoff): 74 s (216 k-points) and 4.8 min (392 k-points) on 16 vCPUs (Intel Xeon).", "r²SCAN+rVV10 single point (16 atoms, 216 k-points): 50 s on 16 vCPUs (Intel Xeon).", "Together these used 1.8 vCPU-hours."]}}